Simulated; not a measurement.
{"formula": "RbKV2O6", "space_group": "C2/c", "property": "Bader charges", "method": {"name": "r²SCAN, with Bader's analysis of the density", "program": "our DFT code", "known_error": "In our tests on over 100 crystals, our DFT code's and VASP's mean charges of an element differed by 0.01 e in the median, and by about 0.3 e at most, in perchlorates, where our DFT code's match a calculation with all the electrons."}, "notes": ["Sites are numbered by element in the order of the structure's list, and are given only where an element's atoms differ by 0.05 e or more.", "A Bader charge is not an oxidation state: in a salt it's usually smaller, and in an alloy it also counts how the atoms share the space.", "Our own script averages the atoms' charges, and gives any maximum of the density on a bond between two like atoms of a non-metal or metalloid to those atoms.", "The remaining notes are on the crystal's structure and ground state.", "In a chromate or an alkali metal's vanadate, the gap in r²SCAN can be too wide, as four were by 15 to 23% in our tests."], "values": {"mean_charges_e": {"Rb": 0.89, "K": 0.9, "V": 2.24, "O": -1.04}, "charges_of_unlike_sites_e": {"O1": -0.97, "O2": -1.01, "O3": -1.15}, "mean_basin_volumes_Å3": {"Rb": 25.1, "K": 20.6, "V": 7.9, "O": 19.3}}, "structure": {"cell": {"a": 10.943, "b": 11.813, "c": 5.501, "beta": 93.19}, "sites": [["Rb", "4e", 0, 0.1073, 0.25], ["K", "4e", 0, 0.692, 0.25], ["V", "8f", 0.2132, 0.4204, 0.2747], ["O", "8f", 0.1374, 0.3063, 0.1937], ["O", "8f", 0.1385, 0.1034, 0.726], ["O", "8f", 0.1705, 0.4644, 0.5719]], "relaxed_in": "r²SCAN", "starting_structure": "a calculated one from the Alexandria database"}, "ground_state": {"method": "r²SCAN", "program": "our DFT code", "energy_above_hull_meV_per_atom": 17, "magnetic_order": "none"}, "run_times": {"this_property": ["Our DFT code, r²SCAN single point with Bader charges (20 atoms, 120 k-points): 18 s on 16 vCPUs (Intel Xeon)."]}}